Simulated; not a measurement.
{"formula": "AgCd2InSe4", "space_group": "I-42m", "property": "electronic permittivity and Born charges", "method": {"name": "HSE06 perturbation theory, with the ions held, on the structure from r²SCAN+rVV10", "program": "dft", "known_error": "In our tests of HSE06 on 19 crystals without moments, the electronic permittivity was typically 2% from the measured one, and at worst 35% too low."}, "notes": ["Those differ slightly, which adds to the error of any difference between the runs, and can by itself fail a check.", "The structure's stability wasn't tested in HSE06.", "The remaining notes are on the crystal's structure and ground state.", "r²SCAN+rVV10 puts Cu's and Ag's filled d levels too high, so such a compound's gap is typically 0.6 to 1.1 eV too narrow, and can close."], "caution": "Some of these results are doubtful; see the notes after them.", "structure": {"cell": {"a": 6.115, "c": 11.978}, "sites": [["Ag", "2a", 0, 0, 0], ["Cd", "4d", 0, 0.5, 0.25], ["In", "2b", 0, 0, 0.5], ["Se", "8i", 0.2468, 0.2468, 0.3769]], "relaxed_in": "r²SCAN+rVV10", "starting_structure": "a calculated one from the Alexandria database"}, "values": {"electronic_permittivity": null, "refractive_index": null, "principal_refractive_indices": null, "birefringence": null, "reflectance_below_the_gap": null, "electronic_polarisability_Å3_per_formula_unit": null, "electronic_permittivity_tensor": null, "born_charges_e": null}, "ground_state": {"method": "r²SCAN+rVV10", "program": "dft", "energy_above_hull_meV_per_atom": 1, "magnetic_order": "none"}, "notes_on_the_results": {"notes": ["The numbers that follow are only as calculated, and are too unsure to count as results. The response to a field didn't converge with the k-points of our usual mesh, and no finer one was run.", "Electronic permittivity ε∞, with the ions held: 6.21 in the plane of a and b and 6.19 along c, with a mean of 6.21. Well below the gap and above the vibrations, the mean gives a refractive index of 2.491, and the birefringence is 0.006, with the lower index for a field along c.", "Born charges in e, as means over directions: Ag +1.22, Cd +2.27, In +2.80, Se −2.14 (principal values −2.54, −2.21 and −1.66).", "Where the gap without exact exchange is narrow or closed, as it is here, HSE06's electronic permittivity can be far off."]}, "run_times": {"this_property": ["HSE06 single point (8 atoms, 32 k-points): 25 s on 16 vCPUs (AMD EPYC).", "HSE06 DFPT permittivity and Born charges with their ground state (8 atoms, 32 k-points): 10 min on 16 vCPUs (AMD EPYC).", "r²SCAN DFPT permittivity and Born charges with their ground state (8 atoms, 32 k-points): 3.2 min on 4 vCPUs (AMD EPYC).", "r²SCAN DFPT permittivity and Born charges with their ground state (8 atoms, 200 k-points, further k-points of its own for the field's response): 26 s on 16 vCPUs (AMD EPYC).", "Together these used 3.2 vCPU-hours."]}}